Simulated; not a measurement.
{"formula": "Ca2H3Cl", "space_group": "P-3m1", "property": "orbital make-up of the electronic states", "method": {"name": "r²SCAN, with Löwdin's projections of the states", "program": "our DFT code", "known_error": "In our tests on 61 crystals, our DFT code and VASP agreed within 0.05 eV on a centre and 1 point on a share nine times in ten, but another choice of orbitals often changes a share by 10 to 60% of itself, and typically moves a centre by 0.1 eV, or by 0.3 for an early metal's d and 0.7 for a metal's p."}, "notes": ["Our DFT code projects the states on free atoms' orbitals, made orthogonal by Löwdin's method, and our own script averages over energy, so counts and shares are approximate.", "A shell's centre is the mean energy of the middle 80% of its filled states, over all its element's atoms, and its marks are the means around their 10% and 90% points. Its count includes its share of the bonds, so a formally empty shell has one too.", "Energies are from the valence-band top, and states are counted down to −12 eV, or −17 for Cl 3p. A shell may have gaps between its marks, so its centre is a mean and needn't be a level. Weight in a distant band can pull a mark far out, and the centre too.", "The shares of the highest filled and the lowest empty state are means over any states that are degenerate with them. Those within 0.3 eV can differ, since a flatter band nearby can outweigh that state.", "The rest of the states lies in shells that aren't named, such as most elements' outer s, or in no orbital, as between the atoms. Most metals' empty p shells aren't projected on, so their neighbours' counts and shares take in part of that weight.", "The empty d shell of Ca is projected on for the shares, and not for the counts.", "The d shell of Ca is wide enough to take in part of the neighbours' states, so its weight in the filled states can be too high.", "The remaining notes are on the crystal's structure and ground state.", "The gap in r²SCAN is typically 20 to 30% too narrow, by our tests."], "values": {"filled_shells": {"H 1s": {"electrons_per_atom": 1.7, "centre_eV": -3.77, "lower_mark_eV": -5.7, "upper_mark_eV": -2.1}, "Cl 3p": {"electrons_per_atom": 5.8, "centre_eV": -5.85, "lower_mark_eV": -6.7, "upper_mark_eV": -4.9}}, "shares_within_0.3_eV_of_the_valence_band_top_percent": {"H 1s": 89, "Ca 3d": 6, "the rest": 4}, "shares_within_0.3_eV_of_the_conduction_band_bottom_percent": {"Ca 3d": 80, "Cl 3p": 1, "H 1s": 1, "the rest": 19}, "shares_of_the_highest_filled_state_percent": {"H 1s": 96, "Cl 3p": 1, "Ca 3d": 1, "the rest": 2}, "shares_of_the_lowest_empty_state_percent": {"Ca 3d": 82, "the rest": 17}}, "structure": {"cell": {"a": 3.84, "c": 6.563}, "sites": [["Ca", "2d", "1/3", "2/3", 0.1948], ["H", "1a", 0, 0, 0], ["H", "2d", "1/3", "2/3", 0.8444], ["Cl", "1b", 0, 0, 0.5]], "relaxed_in": "r²SCAN", "starting_structure": "a calculated one, made by putting other elements into a structure from the Materials Project or the Crystallography Open Database and relaxing it with the learned potential PET-OMat"}, "ground_state": {"method": "r²SCAN", "program": "our DFT code", "energy_above_hull_meV_per_atom": 19, "magnetic_order": "none"}, "run_times": {"this_property": ["Our DFT code, r²SCAN single point with density of states, 2 runs (6 atoms, 256 k-points, 2,601-point k-mesh for the density of states): 17 to 18 s each on 4 vCPUs (Intel Xeon).", "Of these, the runs added for the analysis of the shells (methods run: r²SCAN) used 68 vCPU-seconds.", "Of these, the runs added for the analysis of the band edges (methods run: r²SCAN) used 72 vCPU-seconds.", "A calculation may also rest on runs that weren't added for it."]}}